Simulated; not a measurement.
{"formula": "C6H16MgO8", "space_group": "P2_1/c", "property": "effective masses", "method": {"name": "r²SCAN+rVV10 without spin–orbit coupling or phonons, as the bare bands' conductivity masses, averaged over each edge's carriers at 300 K", "program": "The DFT code and BoltzTraP2 26.3.1"}, "notes": ["A carrier's mass is the harmonic mean over directions.", "The distance to the next band is the least at one k-point, among the states within 0.1 eV of the edge.", "Coordinates of k are in the reciprocal axes of the conventional cell.", "The remaining notes are on the crystal's structure and ground state.", "The gap in r²SCAN+rVV10 is typically 20 to 30% too narrow, by our tests."], "caution": "Some of these results are doubtful; see the notes after them.", "structure": {"cell": {"a": 4.682, "b": 9.566, "c": 11.75, "beta": 99.72}, "sites": [["Mg", "2a", 0, 0, 0], ["H", "4e", 0.1261, 0.1967, 0.8785], ["H", "4e", 0.1859, 0.6922, 0.3532], ["H", "4e", 0.2213, 0.0558, 0.4281], ["H", "4e", 0.2735, 0.6168, 0.9769], ["H", "4e", 0.3336, 0.1517, 0.6363], ["H", "4e", 0.4135, 0.1794, 0.9752], ["H", "4e", 0.345, 0.5254, 0.1771], ["H", "4e", 0.4052, 0.5649, 0.3743], ["C", "4e", 0.2971, 0.5957, 0.7402], ["C", "4e", 0.3863, 0.5253, 0.9502], ["C", "4e", 0.4779, 0.0615, 0.6557], ["O", "4e", 0.11, 0.6883, 0.7484], ["O", "4e", 0.203, 0.1802, 0.9613], ["O", "4e", 0.2585, 0.617, 0.4088], ["O", "4e", 0.3035, 0.5279, 0.6475]], "relaxed_in": "r²SCAN+rVV10", "starting_structure": "a measured one from the Crystallography Open Database"}, "values": {"electron_mass_mₑ": 5.1, "electron_masses_by_direction_mₑ": {"at 17° from the normal to the ab plane": 3.3, "along b": 4.7, "at 17° from a": 13}, "electron_density_of_states_mass_mₑ": 6.3, "effective_density_of_conduction_states_at_300_K_per_cm3": 4e+20, "conduction_bottom_at": "zone-boundary point k = (0.5, 0, 0)", "distance_to_the_next_conduction_band_eV": 0.01, "hole_mass_mₑ": 13, "hole_masses_by_direction_mₑ": {"normal to the ab plane": 6.8, "along b": 21, "along a": 32}, "hole_density_of_states_mass_mₑ": 20, "effective_density_of_valence_states_at_300_K_per_cm3": 2.3e+21, "valence_top_at": "Γ", "distance_to_the_next_valence_band_eV": 0.0}, "ground_state": {"method": "r²SCAN+rVV10", "program": "dft", "energy_above_hull_meV_per_atom": 50, "magnetic_order": "none"}, "notes_on_the_results": {"notes": ["The valence band comes within 0.02 eV of its top at the zone-boundary point k = (0.5, 0, 0) too.", "HSE06 puts the conduction bottom at Γ, so the electrons' masses may differ from these.", "The remaining notes are on the crystal's structure and ground state.", "Its volume ends 6% smaller than in the measured structure from which it began. The calculation leaves out thermal and zero-point expansion."], "on_the_method": {"known_error": "We have no test on bands as narrow as its electrons' and holes', whose masses depend strongly on the functional, and whose real carriers often hop as small polarons."}}, "run_times": {"this_property": ["r²SCAN+rVV10 single point with band energies, 7 runs (62 atoms, 20 k-points): from 6 s (bands at 1 k-point) to 82 s (bands at 320 k-points) on 16 vCPUs (AMD EPYC), summing to 4.2 min.", "BoltzTraP2, band interpolation and Boltzmann transport (62 atoms, 14 bands, 524 irreducible k-points): 30 s on 4 vCPUs (AMD EPYC).", "Together these used 68 vCPU-minutes."]}}